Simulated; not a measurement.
{"formula": "Fe10GaB3", "space_group": "Fm-3m", "property": "Bader charges", "method": {"name": "r²SCAN, with Bader's analysis of the density", "program": "our DFT code", "known_error": "In our tests on over 100 crystals, our DFT code's and VASP's mean charges of an element differed by 0.01 e in the median, and by about 0.3 e at most, in perchlorates, where our DFT code's match a calculation with all the electrons."}, "notes": ["A Bader charge is not an oxidation state: in a salt it's usually smaller, and in an alloy it also counts how the atoms share the space.", "Our own script averages the atoms' charges, and gives any maximum of the density on a bond between two like atoms of a non-metal or metalloid to those atoms.", "Electrons between the atoms, as in an electride, count as an atom's unless the density has a maximum there.", "The remaining notes are on the crystal's structure and ground state.", "r²SCAN puts the magnetic metals Cr, Fe and Co too low in energy beside many of their compounds, so one that has been made can seem unstable, most of all where that element is among its competing phases.", "r²SCAN can give a metal moments that are too large, or that the real one lacks, and can choose the wrong order."], "structure": {"cell": {"a": 10.64}, "sites": [["Fe", "32f", 0.3849, 0.3849, 0.3849], ["Fe", "48h", 0, 0.169, 0.169], ["Ga", "8c", 0.25, 0.25, 0.25], ["B", "24e", 0.2741, 0, 0]], "relaxed_in": "r²SCAN", "starting_structure": "a calculated one from the Alexandria database"}, "values": {"mean_charges_e": {"Fe": 0.26, "Ga": 0.11, "B": -0.92}, "mean_basin_volumes_Å3": {"Fe": 11.0, "Ga": 13.8, "B": 8.8}}, "ground_state": {"method": "r²SCAN", "program": "our DFT code", "energy_above_hull_meV_per_atom": 103, "magnetic_order": "ferromagnetic"}, "run_times": {"this_property": ["Our DFT code, r²SCAN single point with Bader charges (28 atoms, 7×7×7 k-mesh, spin-polarised): 51 s on 16 vCPUs (AMD EPYC)."]}}